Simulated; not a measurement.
{"formula": "Sr3CuIrO6", "space_group": "C2/c", "property": "Mössbauer parameters", "of": {"nucleus": "193Ir"}, "method": {"name": "r²SCAN", "program": "dft", "known_error": "These runs use the DFT code's usual PAW data, as the ground state did."}, "notes": ["The hyperfine field rests on the calculated magnetic order, leaves out its orbital and dipolar parts, which can be as large, and isn't given as a value. It has hardly been tested at this nucleus, and may be several times off.", "Spin–orbit coupling is left out, which can move the gradients at and beside Ir. In our tests it moved some heavy elements' by next to nothing, and Bi's in Bi₂Se₃ by over half.", "The gradients are those of the magnetic state, whose order, uneven filling of the orbitals or slight distortion can give a site a gradient or an asymmetry that the structure's symmetry forbids.", "The gradient at Ir depends on how its open d shell is filled, which spin–orbit coupling, left out here, can change. In our tests on four salts of Fe with nearly degenerate d orbitals, the splittings were mostly 1.6 to 3 times too large.", "The remaining notes are on the crystal's structure and ground state.", "The magnetic orders were compared without spin–orbit coupling, which is strong on Ir, and can change which is lowest.", "r²SCAN can choose the wrong magnetic order, or give one to a crystal that really has none."], "caution": "The crystal's structure or ground state is in some doubt; see the notes after the results.", "structure": {"cell": {"a": 9.299, "b": 9.75, "c": 6.697, "beta": 91.29}, "sites": [["Sr", "4e", 0, 0.1033, 0.25], ["Sr", "8f", 0.1858, 0.4239, 0.3762], ["Cu", "4e", 0, 0.6875, 0.25], ["Ir", "4c", 0.25, 0.25, 0], ["O", "8f", 0.057, 0.3412, 0.0353], ["O", "8f", 0.1463, 0.0757, 0.9298], ["O", "8f", 0.2109, 0.3178, 0.7159]], "relaxed_in": "r²SCAN", "starting_structure": "a measured one from the Crystallography Open Database"}, "values": {"sites": {"Ir": {"isomer_shift_mm_per_s": -0.73, "quadrupole_splitting_mm_per_s": -4.68, "Vzz_1e21_V_per_m2": -28.9, "asymmetry": 0.55, "Vzz_axis": "at 89° to its shortest bond (to O)", "contact_hyperfine_field_T": null}}}, "ground_state": {"method": "r²SCAN", "program": "dft", "energy_above_hull_meV_per_atom": 0, "magnetic_order": "antiferromagnetic"}, "notes_on_the_results": {"notes": ["The parameters are for atoms at rest. Velocities are for the γ ray of 73 keV. The splitting has the sign of eQVzz, for the ground level's tabulated quadrupole moment Q of +751 mb (Stone, IAEA, INDC(NDS)-0833, 2021).", "At Ir the calculation gives a contact hyperfine field of size 38.4 T.", "By Löwdin's projections in the DFT code, Ir's d orbitals hold 7.04 electrons, and dxy + dx²−y² − (dxz + dyz)/2 − dz² is −0.60, with z along the axis of Vzz. These counts move charge from anions to cations, so they compare only between sites with like neighbours, and to about 0.03 electron. A positive imbalance makes Vzz more positive, but uneven p orbitals, which aren't counted, often outweigh it.", "The isomer shift is against Ir metal, from the density at the nucleus by a straight line that is fitted to the measured shifts of 7 sites. So few sites make the known error itself unsure, and five of them are complex ions, which we calculated in salts of our own choice.", "The remaining notes are on the crystal's structure and ground state.", "Without a U, the gap in r²SCAN of a compound with moments on an open d shell can be several times too narrow.", "We don't give the band gap with spin–orbit coupling, which is in doubt."]}, "run_times": {"this_property": ["r²SCAN single point with electric field gradients (22 atoms, 288 k-points, spin-polarised): 2.5 min on 16 vCPUs (Intel Xeon).", "r²SCAN single point (22 atoms, 288 k-points, spin-polarised): 3.8 min on 16 vCPUs (AMD EPYC).", "Together these used 1.7 vCPU-hours."]}}